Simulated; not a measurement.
{"formula": "Tl3SmBi2Se6", "space_group": "C2/m", "property": "refractive index and optical absorption", "method": {"name": "r²SCAN+rVV10 by independent particles, moved to HSE06's gap, without excitons, local fields, phonons or spin–orbit coupling", "program": "Our DFT code (and our DFT code for the ground state's spin–orbit coupling)", "known_error": "In our test on PbTe, whose gap spin–orbit coupling nearly closes, this method falsely made it a solar cell of 28% efficiency."}, "notes": ["Coordinates of k are in the reciprocal axes of the conventional cell.", "The remaining notes are on the crystal's structure and ground state.", "Sm is calculated as trivalent, with its 4f electrons held in the core, so their moment and levels are left out. Its PAW file is pslibrary's, regenerated with an added f projector that was set by agreement with VASP.", "Sm's empty 4f level may really lie below the conduction band, and narrow the gap.", "The ground state's two gaps alone don't show whether spin–orbit coupling has inverted the bands.", "Without spin–orbit coupling, the gap in r²SCAN+rVV10 of a compound of Pb, Bi or Po can be far wider than the real one, as it is in PbTe and Bi₂Te₃.", "With spin–orbit coupling a gap in r²SCAN+rVV10 is usually too narrow, unless the bands are inverted, so it needn't be nearer the real one than the gap without."], "caution": "Some of these results are doubtful; see the notes after them.", "structure": {"cell": {"a": 7.348, "b": 12.726, "c": 7.972, "beta": 107.9}, "sites": [["Tl", "2a", 0, 0, 0], ["Tl", "4g", 0, 0.3339, 0], ["Sm", "2d", 0, 0.5, 0.5], ["Bi", "4h", 0, 0.1665, 0.5], ["Se", "4i", 0.2399, 0, 0.7142], ["Se", "8j", 0.2377, 0.3343, 0.7157]], "relaxed_in": "r²SCAN+rVV10", "starting_structure": "a calculated one from the Alexandria database"}, "values": {"refractive_index_at_long_wavelengths": 3.47, "electronic_permittivity": 12.1, "refractive_index_at_589_nm": 4.59, "refractive_index_at_589_nm_by_polarisation": {"nearly perpendicular to the bc plane": 4.51, "along b": 4.52, "at 9° from c": 4.73}, "birefringence_at_long_wavelengths": 0.062, "birefringence_at_589_nm": 0.212, "abbe_number": null, "onset_of_direct_absorption_at_1_per_μm_eV": 1.88, "onset_above_band_gap_eV": 0.65, "onset_of_direct_absorption_at_10_per_μm_eV": 2.18, "direct_absorption_at_589_nm_per_μm": 7.8, "efficiency_of_an_ideal_solar_cell_0.5_μm_thick_by_direct_absorption_percent": 15.0}, "ground_state": {"method": "r²SCAN+rVV10", "program": "Our DFT code, and our DFT code for spin–orbit coupling", "energy_above_hull_meV_per_atom": 3, "magnetic_order_without_4f_moments": "none"}, "notes_on_the_results": {"notes": ["Spin–orbit coupling takes much of r²SCAN+rVV10's gap, so this spectrum, which lacks it, may be far from the real one.", "Every transition is moved up by 0.24 eV, which makes the least direct gap 1.63 eV, as in HSE06. The band gap in HSE06 is 1.22 eV, and without phonons nothing is absorbed between the two.", "The transition across r²SCAN+rVV10's least direct gap, at the zone-boundary point k = (0, 1, 0), is forbidden or nearly so: its Kane energy 2|p|²/m is under 0.01 eV. The first transition at that point whose mean Kane energy is 1 eV or more lies 0.20 eV higher.", "Some polarisation reaches 1 per μm at 1.86 eV, and at 1.95 eV all of them do, a spread of 0.10 eV. The first polarisation lies at 41° from a and the last along b, 90° apart.", "Up to 9 eV, the mean ε₂, smoothed by 0.1 eV, has a peak of 28 at 3.3 eV.", "Light of 589 nm lies above the direct gap, so the index there is the real part of a complex one, which we haven't tested and which can change fast with the wavelength. The mean index rises by 0.7649 from 656 to 486 nm, for an Abbe number of 4.7, which doesn't count, since the crystal absorbs at or near those wavelengths.", "The mean indices, the absorption, its onsets and the efficiency are from n and k averaged over the three principal polarisations, whose permittivities are the eigenvalues of the complex tensor. The electronic permittivity is the mean of those eigenvalues in the static limit, and so needn't be the mean index squared. At 589 nm the three polarisations have indices of 4.52, 4.52 and 4.72, and coefficients 4πk/λ of 6.9, 6.6 and 9.8 per μm. The onsets that are given for single polarisations are for linear ones, which needn't be these. Where the polarisations differ much, a real film or powder can be far from their mean, depending on its grains' size and orientation.", "Sunlight (AM1.5G) offers 38.9 mA/cm² above the band gap of 1.22 eV, of which a film 500 nm thick on a mirror, with no reflection at its front, absorbs 17.9 by direct transitions. With only the radiative loss of a perfect absorber with that gap, a film's efficiency would be 15.0%. With so indirect a gap a real film also absorbs with a phonon's help, as silicon does, and could be far more efficient.", "With Tl and Bi, spin–orbit coupling could lower the edge by anything from almost nothing to about 1.2 eV, and no value from this spectrum is corrected for that. If p, d or f levels of Tl and Bi form a band edge, spin–orbit coupling mixes them, which can brighten a weak or forbidden transition, though not one that parity forbids, and can shrink the spread between polarisations. The 4f electrons of Sm are held in the core, so every transition from or to them is missing, and the real crystal can absorb light below these onsets.", "Spin–orbit coupling, which is left out, may take much of so narrow a gap or invert it, which would make this spectrum's edge false.", "The onsets share the error of HSE06's gap. We have no test on a narrow gap among heavy atoms with 4f electrons in the core, and in our tests on 56 compounds of Tl, Pb or Bi, HSE06 without spin–orbit coupling missed the measured gap by 0.5 eV on average, and was usually too wide.", "The remaining notes are on the crystal's structure and ground state.", "The earlier builds can't add it with PAW files that hold 4f electrons in the core. The two runs' gaps are 0.57 eV with the coupling and 0.98 eV without it."]}, "run_times": {"this_property": ["Our DFT code, HSE06 single point with band energies (12 atoms, 45 k-points, bands at 7 k-points): 5.3 min on 16 vCPUs (Intel Xeon).", "Our DFT code, r²SCAN+rVV10 single point with independent-particle optics (12 atoms, 48 k-points, 156 bands, k·p interpolation between the k-points): 2.5 min on 4 vCPUs (Intel Xeon).", "Our DFT code, r²SCAN+rVV10 single point with independent-particle optics (12 atoms, 48 k-points, 1 k-point for the optics, 25 empty bands): 55 s on 4 vCPUs (Intel Xeon).", "Together these used 99 vCPU-minutes."]}}